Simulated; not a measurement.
{"formula": "NiPt12In3", "space_group": "P4/mmm", "property": "magnetic ground state among collinear orders", "method": {"name": "r²SCAN", "program": "dft", "known_error": "On metals of V to Ni other than oxides and halides in our tests, it told rightly whether a magnet has a net moment or is an antiferromagnet in 82 of 96, made strong magnets' net moments 14% too large on average, and gave moments to 13 of 22 that have no magnetic order. Its competing phases and elements may have used any of our builds. Put on one zero, their energies agreed within 0.13 meV per atom in nine of ten, but about one magnetic run in fifty ended in another state."}, "notes": ["The moments are spins alone, and a site's is that within a sphere whose radius is about 0.4 of its atom's shortest bond.", "A label such as Pt4 counts that element's sites, in the structure's order.", "The values with spin–orbit coupling rest on a further run, with no atom moved and the spins started along c. All the others leave it out.", "Plain r²SCAN's moments in the antiferromagnetic metals that we tested were about right where the measured ones are large, but 1 to 2 μB too high where those are about 2 μB or less. Plain r²SCAN also gives moments, small or large, to many metals that have no magnetic order."], "caution": "Some of these results are doubtful; see the notes after them.", "structure": {"cell": {"a": 3.989, "c": 15.832}, "sites": [["Ni", "1a", 0, 0, 0], ["Pt", "1c", 0.5, 0.5, 0], ["Pt", "1d", 0.5, 0.5, 0.5], ["Pt", "2h", 0.5, 0.5, 0.2442], ["Pt", "4i", 0, 0.5, 0.1161], ["Pt", "4i", 0, 0.5, 0.3722], ["In", "1b", 0, 0, 0.5], ["In", "2g", 0, 0, 0.2448]], "relaxed_in": "r²SCAN", "starting_structure": "a calculated one from the Alexandria database"}, "values": {"magnetic_order": "antiferromagnetic", "kind_of_order_is_decided_in_this_method": true, "net_moment_μB_per_formula_unit": 0.0, "site_moments_μB": {"Ni": [1.21, -1.21], "Pt4": [0.03, -0.03, 0.0]}, "with_spin_orbit": {"sizes_of_spin_moments_μB": {"Ni": 1.15}}, "without_it_on_the_same_k_points": {"sizes_of_spin_moments_μB": {"Ni": 1.23}}, "list_of_orders_from_another_structure_or_filling": [{"order": "spins opposed in half of the Ni–Ni pairs at 3.99 Å and none at 15.85 Å", "energy_meV_per_magnetic_atom": -45}, {"order": "the ground state's order (spins opposed in half of the Ni–Ni pairs at 3.99 Å and all at 15.85 Å)", "energy_meV_per_magnetic_atom": -44}, {"order": "spins opposed in all of the Ni–Ni pairs at 3.99 Å and none at 15.85 Å", "energy_meV_per_magnetic_atom": -34}, {"order": "spins opposed in all of the Ni–Ni pairs at 3.99 Å and all at 15.85 Å", "energy_meV_per_magnetic_atom": -32}, {"order": "parallel spins", "energy_meV_per_magnetic_atom": 0}]}, "ground_state": {"method": "r²SCAN", "program": "dft", "energy_above_hull_meV_per_atom": 17}, "notes_on_the_results": {"notes": ["By their coarse meshes of k-points, the list's energies can be several meV off.", "The runs in the list of orders had another structure, spin state or filling of the orbitals than the ground state, so their energies don't measure the coupling of its spins.", "Spins are opposed in half of the Ni–Ni pairs at 3.99 Å and in all at 5.64 Å. The spins form alternating (101) layers, 3.9 Å apart.", "This is the lowest state found from seven collinear starts. The list's distances and energies, per Ni, are from rougher runs with fewer k-points, on the structure to which parallel spins first relaxed. With the two compared states relaxed and with the full k-points, this state lies 34 meV per Ni below parallel spins. The order that is lowest in the list has no final run to set against this one, so the pattern of the opposed spins is in doubt. The list leaves out further states, from −1.2 up.", "Parallel spins gain 22 meV per Ni by a distortion that changes the crystal's symmetry, to which an opposed order led, and the comparison allows for that.", "In its magnetic order, a distortion strains the crystal by up to 0.4% and shifts atoms by up to 0.02 Å, which is averaged out in the structure that is given."]}}